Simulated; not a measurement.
{"formula": "Cs2Al2O(AsO4)2", "space_group": "P-1", "property": "infrared spectrum", "method": {"name": "r²SCAN, from the harmonic vibrations at Γ and the Born charges", "program": "dft", "known_error": "In our tests of r²SCAN on 200 measured infrared and Raman lines of 41 crystals, half of the frequencies were within 1.6% and nine in ten within 7%, soft ones worst, but no intensity was compared with a measurement."}, "notes": ["By symmetry, the optical modes are 21Ag, seen in Raman spectra alone; and 21Au, seen in infrared spectra alone.", "Only a few kinds of bond are examined in naming a mode's motion, so it may also stretch others.", "The lines are at their harmonic, transverse frequencies. Stability away from Γ wasn't calculated. Intensities are areas, averaged over directions and for a mole of the formula as it's written. A relative one has the largest as 100, and is null where symmetry forbids the line. Only the main shares of the kinetic energy are given.", "The remaining notes are on the crystal's structure and ground state.", "The gap in r²SCAN is typically 20 to 30% too narrow, by our tests."], "caution": "Some of these results are doubtful; see the notes after them.", "values": {"infrared_active_lines": 21, "strongest_line_cm-1": 849, "its_intensity_km_per_mol": 1573, "total_intensity_km_per_mol": 7530, "highest_polar_longitudinal_frequency_cm-1": 1078, "lines": [{"frequency_cm-1": 43, "symmetry": "Ag", "relative_intensity": null, "raman_active": true, "kinetic_energy": "Cs 83%"}, {"frequency_cm-1": 53, "symmetry": "Ag", "relative_intensity": null, "raman_active": true, "kinetic_energy": "Cs 89%"}, {"frequency_cm-1": 57, "symmetry": "Ag", "relative_intensity": null, "raman_active": true, "kinetic_energy": "Cs 98%"}, {"frequency_cm-1": 63, "symmetry": "Au", "relative_intensity": 3, "raman_active": false, "kinetic_energy": "Cs 56%, O 20%, As 17%"}, {"frequency_cm-1": 66, "symmetry": "Au", "relative_intensity": 4, "raman_active": false, "kinetic_energy": "Cs 55%, O 22%, As 15%"}, {"frequency_cm-1": 73, "symmetry": "Au", "relative_intensity": 4, "raman_active": false, "kinetic_energy": "Cs 56%, O 20%, As 17%"}, {"frequency_cm-1": 90, "symmetry": "Ag", "relative_intensity": null, "raman_active": true, "kinetic_energy": "O 56%, As 23%"}, {"frequency_cm-1": 103, "symmetry": "Ag", "relative_intensity": null, "raman_active": true, "kinetic_energy": "O 85%"}, {"frequency_cm-1": 114, "symmetry": "Au", "relative_intensity": 1, "raman_active": false, "kinetic_energy": "O 88%"}, {"frequency_cm-1": 120, "symmetry": "Ag", "relative_intensity": null, "raman_active": true, "kinetic_energy": "O 54%, As 37%"}, {"frequency_cm-1": 131, "symmetry": "Ag", "relative_intensity": null, "raman_active": true, "kinetic_energy": "As 53%, O 44%"}, {"frequency_cm-1": 169, "symmetry": "Au", "relative_intensity": 0, "raman_active": false, "kinetic_energy": "O 95%"}, {"frequency_cm-1": 180, "symmetry": "Ag", "relative_intensity": null, "raman_active": true, "kinetic_energy": "O 52%, As 39%"}, {"frequency_cm-1": 208, "symmetry": "Au", "relative_intensity": 3, "raman_active": false, "kinetic_energy": "O 93%"}, {"frequency_cm-1": 229, "symmetry": "Au", "relative_intensity": 3, "raman_active": false, "kinetic_energy": "O 93%"}, {"frequency_cm-1": 255, "symmetry": "Ag", "relative_intensity": null, "raman_active": true, "kinetic_energy": "O 70%, As 18%"}, {"frequency_cm-1": 259, "symmetry": "Au", "relative_intensity": 5, "raman_active": false, "kinetic_energy": "O 83%"}, {"frequency_cm-1": 290, "symmetry": "Ag", "relative_intensity": null, "raman_active": true, "kinetic_energy": "O 71%, Al 25%"}, {"frequency_cm-1": 298, "symmetry": "Au", "relative_intensity": 3, "raman_active": false, "kinetic_energy": "O 95%"}, {"frequency_cm-1": 317, "symmetry": "Ag", "relative_intensity": null, "raman_active": true, "kinetic_energy": "O 88%"}, {"frequency_cm-1": 318, "symmetry": "Au", "relative_intensity": 17, "raman_active": false, "kinetic_energy": "O 54%, Al 35%"}, {"frequency_cm-1": 340, "symmetry": "Au", "relative_intensity": 14, "raman_active": false, "kinetic_energy": "O 59%, As 29%"}, {"frequency_cm-1": 353, "symmetry": "Ag", "relative_intensity": null, "raman_active": true, "kinetic_energy": "O 71%, Al 17%"}, {"frequency_cm-1": 370, "symmetry": "Au", "relative_intensity": 37, "raman_active": false, "kinetic_energy": "O 68%, As 20%"}, {"frequency_cm-1": 386, "symmetry": "Au", "relative_intensity": 3, "raman_active": false, "kinetic_energy": "O 60%, Al 27%"}, {"frequency_cm-1": 410, "symmetry": "Ag", "relative_intensity": null, "raman_active": true, "kinetic_energy": "O 64%, As 22%"}, {"frequency_cm-1": 455, "symmetry": "Ag", "relative_intensity": null, "raman_active": true, "kinetic_energy": "O 88%"}, {"frequency_cm-1": 478, "symmetry": "Au", "relative_intensity": 21, "raman_active": false, "kinetic_energy": "O 64%, As 19%, Al 16%"}, {"frequency_cm-1": 556, "symmetry": "Au", "relative_intensity": 15, "raman_active": false, "kinetic_energy": "Al 46%, O 45%"}, {"frequency_cm-1": 587, "symmetry": "Ag", "relative_intensity": null, "raman_active": true, "kinetic_energy": "Al 54%, O 33%"}, {"frequency_cm-1": 600, "symmetry": "Ag", "relative_intensity": null, "raman_active": true, "kinetic_energy": "Al 42%, O 40%, As 18%"}, {"frequency_cm-1": 613, "symmetry": "Au", "relative_intensity": 36, "raman_active": false, "kinetic_energy": "O 48%, Al 39%"}, {"frequency_cm-1": 635, "symmetry": "Ag", "relative_intensity": null, "raman_active": true, "kinetic_energy": "Al 74%, O 22%"}, {"frequency_cm-1": 845, "symmetry": "Ag", "relative_intensity": null, "raman_active": true, "kinetic_energy": "O 86%", "motion": "stretches As–O and Al–O"}, {"frequency_cm-1": 849, "symmetry": "Au", "relative_intensity": 100, "raman_active": false, "kinetic_energy": "O 86%", "motion": "stretches As–O and Al–O"}, {"frequency_cm-1": 851, "symmetry": "Ag", "relative_intensity": null, "raman_active": true, "kinetic_energy": "O 86%", "motion": "stretches As–O and Al–O"}, {"frequency_cm-1": 883, "symmetry": "Au", "relative_intensity": 89, "raman_active": false, "kinetic_energy": "O 85%", "motion": "stretches As–O and Al–O"}, {"frequency_cm-1": 912, "symmetry": "Au", "relative_intensity": 84, "raman_active": false, "kinetic_energy": "O 81%, As 16%", "motion": "stretches As–O"}, {"frequency_cm-1": 920, "symmetry": "Ag", "relative_intensity": null, "raman_active": true, "kinetic_energy": "O 92%", "motion": "stretches As–O"}, {"frequency_cm-1": 928, "symmetry": "Au", "relative_intensity": 2, "raman_active": false, "kinetic_energy": "O 89%", "motion": "stretches As–O"}, {"frequency_cm-1": 939, "symmetry": "Ag", "relative_intensity": null, "raman_active": true, "kinetic_energy": "O 80%, As 18%", "motion": "stretches As–O"}, {"frequency_cm-1": 1050, "symmetry": "Au", "relative_intensity": 34, "raman_active": false, "kinetic_energy": "O 80%, Al 19%", "motion": "stretches Al–O"}]}, "structure": {"cell": {"a": 5.028, "b": 7.25, "c": 8.212, "alpha": 95.26, "beta": 107.07, "gamma": 108.25}, "sites": [["Cs", "2i", 0.2141, 0.801, 0.6538], ["Al", "2i", 0.1659, 0.2329, 0.9751], ["As", "2i", 0.375, 0.6481, 0.2253], ["O", "1a", 0, 0, 0], ["O", "2i", 0.0431, 0.6805, 0.1926], ["O", "2i", 0.2887, 0.3984, 0.1777], ["O", "2i", 0.4017, 0.2492, 0.5745], ["O", "2i", 0.5075, 0.7516, 0.0736]], "relaxed_in": "r²SCAN", "starting_structure": "a calculated one from the Materials Cloud three-dimensional crystals database, as copied in the data set Massive Atomic Diversity"}, "ground_state": {"method": "r²SCAN", "program": "dft", "energy_above_hull_meV_per_atom": 0, "magnetic_order": "none"}, "notes_on_the_results": {"notes": ["The second strongest line, at 883 cm⁻¹, is 89% as strong as the strongest, so a small error could make them change places.", "The Born charges, as means over directions and each element's atoms, are 1.33 for Cs, 2.75 for Al, 3.22 for As and −1.62 for O. A line's dipole needn't follow from the mean Born charges, since their principal values run from −2.83 to −1.08 for O."]}, "run_times": {"this_property": ["r²SCAN DFPT Γ-point phonons, permittivity and Born charges with their ground state (15 atoms, 45 k-points, further k-points of its own for the field's response): 26 s on 16 vCPUs (AMD EPYC)."]}}